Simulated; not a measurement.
{"formula": "CaPd5B2", "space_group": "Immm", "property": "relaxed structure and formation energy", "method": {"name": "r²SCAN", "program": "dft", "known_error": "On alloys and other crystals with few anions or none in our tests, it missed measured formation enthalpies by 0.05 eV per atom and volumes by 1.5% on average. Its competing phases and elements may have used any of our builds. Put on one zero, their energies agreed within 0.13 meV per atom in nine of ten, but about one magnetic run in fifty ended in another state."}, "notes": ["The hull is built from a list of measured and predicted phases of these elements, in the same method. Most of those were relaxed by a learned potential and then loosely by DFT, which in a few left the potential's cell as it was.", "In our tests the cohesive energies of 22 transition metals missed by 0.4 eV per atom on average, and a compound carries its elements' errors in proportion.", "The states at the Fermi level are averaged over about 0.1 eV.", "A label such as Pd1 counts that element's sites, in the structure's order.", "The formation energy is relative to fcc Ca, fcc Pd (ferromagnetic in r²SCAN, unlike the real metal; the moments lower that metal by about 10 meV per Pd atom) and α-rhombohedral B.", "Our list of phases has no other structure of this formula, so none was compared."], "caution": "Some of these results are doubtful; see the notes after them.", "structure": {"cell": {"a": 3.96, "b": 6.204, "c": 9.379}, "sites": [["Ca", "2a", 0, 0, 0], ["Pd", "2d", 0.5, 0, 0.5], ["Pd", "8l", 0, 0.2145, 0.3441], ["B", "4j", 0.5, 0, 0.2749]], "relaxed_in": "r²SCAN", "before_relaxation": {"source": "a guess, made by putting other elements into a known structure and scaling its cell", "space_group": "Immm", "cell": {"a": 3.735, "b": 6.666, "c": 9.422}, "sites": [["Ca", "2a", 0, 0, 0], ["Pd", "2d", 0.5, 0, 0.5], ["Pd", "8l", 0, 0.1919, 0.3382], ["B", "4j", 0.5, 0, 0.2699]]}}, "values": {"formation_energy_eV_per_atom": -0.404, "energy_above_hull_meV_per_atom": 106, "cohesive_energy_eV_per_atom": 4.77, "band_gap_eV": 0.0, "states_at_fermi_level_per_eV_per_atom": 0.19, "unenhanced_sommerfeld_coefficient_mJ_per_K2_per_mol_of_atoms": 0.45, "density_g_per_cm3": 8.56, "volume_Å3_per_atom": 14.4, "magnetic_order": "none", "dimensions_of_bonding": 3, "is_polar": false, "nearest_neighbours_Å": {"Pd–B": 2.09, "Ca–Pd": 3.03}, "neighbours": {"Ca": "14 Pd (8 at 3.03, 2 at 3.10 and 4 at 3.49 Å) and 4 B at 3.25 Å [4 more B at 3.75 Å]", "Pd1": "2 B at 2.11 Å (180° apart), 8 Pd at 2.80 Å and 2 Ca at 3.10 Å", "Pd2": "3 B (1 at 2.09 and 2 at 2.47 Å), 6 Pd at 2.66 to 2.92 Å and 3 Ca (2 at 3.03 and 1 at 3.49 Å)", "B": "7 Pd (2 at 2.09, 1 at 2.11 and 4 at 2.47 Å) and 2 Ca at 3.25 Å"}, "shortest_distances_of_other_pairs_Å": {"Ca–Ca": 3.96}, "lowest_mixture_of_other_formulas": [{"formula": "Ca2Pd6B", "space_group": "Fm-3m", "share_of_atoms": 0.522, "formation_energy_eV_per_atom": -0.699, "structure_is_from": "Alexandria"}, {"formula": "Pd2B", "space_group": "Pnnm", "share_of_atoms": 0.415, "formation_energy_eV_per_atom": -0.277, "structure_is_from": "the Materials Project"}, {"formula": "CaB6", "space_group": "Pm-3m", "share_of_atoms": 0.062, "formation_energy_eV_per_atom": -0.477, "structure_is_from": "the Materials Project"}], "energy_above_that_mixture_meV_per_atom": 106}, "notes_on_the_results": {"notes": ["DFT reaches this structure both by itself and after a learned potential has taken the relaxation's first steps. No distortion of lower symmetry was looked for, except any that an order of spins or orbitals brings, so the crystal may be unstable against one.", "In a separate calculation of its elastic constants at 0 K, a strain lowered the structure's energy, so it came out mechanically unstable. These values are for it undistorted.", "No lower state came from starting with parallel spins."]}, "run_times": {"relaxation_and_ground_state": ["The learned potential PET-MAD, first guess at the structure, which DFT may not use (8 atoms): 12 s on 4 vCPUs (AMD EPYC).", "r²SCAN single point, 6 runs (8 atoms): from 5 s (288 k-points, light settings) to 12 s (864 k-points) on 4 vCPUs (AMD EPYC), summing to 51 s.", "r²SCAN relaxation (8 atoms, 320 k-points, 6 steps): 8 s on 16 vCPUs (AMD EPYC).", "r²SCAN relaxation, 2 runs (8 atoms, 135 k-points): 8 s (2 steps) and 11 s (6 steps) on 4 vCPUs (AMD EPYC).", "r²SCAN single point with band energies (8 atoms, 540 k-points, bands at 323 k-points): 12 s on 16 vCPUs (AMD EPYC).", "Together these used 11 vCPU-minutes."]}}